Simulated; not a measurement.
{"formula": "SrFeIO6", "space_group": "P312", "property": "magnetic ordering temperature, exchange couplings and magnons", "method": {"name": "r²SCAN fit to collinear orders' energies, with a classical Monte Carlo", "program": "The DFT code and UppASD 6.0.2", "known_error": "On insulators in our tests, it came within a quarter of the measured ordering temperature for 8 of 17, and was mostly too high."}, "notes": ["These values belong to the calculated collinear order, which may well not be the real one, and another order would have others.", "The couplings are from the energies of collinear orders, with the relaxed crystal held. 16 runs were made, in cells of up to 36 atoms. The k-meshes have 18 to 48 points.", "The model leaves out anisotropy, which can hold a collinear order against a small gain.", "The Curie–Weiss temperature is much rougher than an ordering temperature, and can have the wrong sign where couplings compete.", "A coupling's neighbours are the number of such pairs that an atom of its first site has, on average.", "With the same couplings, quantum spins S would have mean-field and Curie–Weiss temperatures (S + 1)/S times as large as these classical ones.", "For Cr, Mn, Fe and Ni, r²SCAN's couplings are about 1.2 to 2.2 times too strong (judging by Alaei et al., arXiv:2504.15764). Classical spins order too low, which partly hides that in the temperature.", "The values leave out spin–orbit coupling.", "The remaining notes are on the crystal's structure and ground state.", "A non-collinear magnetic order, of which none was calculated, may be lower.", "r²SCAN can choose the wrong magnetic order, or give one to a crystal that really has none."], "caution": "Some of these results are doubtful; see the notes after them.", "structure": {"cell": {"a": 5.202, "c": 5.35}, "sites": [["Sr", "1a", 0, 0, 0], ["Fe", "1d", "1/3", "2/3", 0.5], ["I", "1f", "2/3", "1/3", 0.5], ["O", "6l", 0.3876, 0.0199, 0.7007]], "relaxed_in": "r²SCAN", "starting_structure": "a calculated one, made by putting other elements into a structure from the Materials Project or the Crystallography Open Database and relaxing it with the learned potential PET-OMat"}, "values": {"neel_temperature_K": null, "mean_field_temperature_K": null, "curie_weiss_temperature_K": -47, "model_keeps_the_order": false, "magnon_bandwidth_meV": null, "mean_spins_with_what_they_induce_μB": {"Fe": 5.0}, "chief_couplings": [{"pair": "Fe–Fe", "distance_Å": 5.2, "neighbours": 6, "spins": "67% opposed", "J_meV": -1.95}, {"pair": "Fe–Fe", "distance_Å": 5.35, "neighbours": 2, "spins": "opposed", "J_meV": -0.11}, {"pair": "Fe–Fe", "distance_Å": 7.46, "neighbours": 6, "spins": "33% opposed", "J_meV": -0.02}]}, "ground_state": {"method": "r²SCAN", "program": "dft", "energy_above_hull_meV_per_atom": 0, "magnetic_order": "antiferromagnetic"}, "notes_on_the_results": {"notes": ["They are fitted to E = −Σ J e·e over pairs of unit vectors, so a positive J favours parallel spins. There are 5 couplings, out to 9.0 Å, which take in those of longer bonds. Of the couplings, 2 are too small to tell from none, and taken as none. The fit misses the energies by 0.01 meV per spin, where those energies span 8.1 meV per spin.", "All of one atom's couplings add up to: Fe +4.08 meV. In such a sum each counts as positive where it favours this order. In the model, parallel spins lie 8.1 meV per spin above this order, with the structure held.", "Cooled in UppASD, the model ends in a spiral or canted state, 0.99 meV per spin below this order. That gain is 32.6% of the cooled state's energy. In that state the Fe–Fe pairs at 5.20 Å that are parallel in this order have a mean cosine of −0.50, and the Fe–Fe pairs at 5.20 Å that are opposed in this order have a mean cosine of −0.50.", "In a classical Monte Carlo (UppASD) the cooled state orders at 9.3 K, against 23 K in mean field. Since that state isn't the collinear order that was calculated, neither of its temperatures is given as a value.", "The remaining notes are on the crystal's structure and ground state.", "Without a U, the gap in r²SCAN of a compound with moments on an open d shell can be several times too narrow."]}, "run_times": {"this_property": ["r²SCAN single point, 6 runs (18 atoms, spin-polarised): from 25 s (48 k-points) to 40 s (36 k-points) on 4 vCPUs (Intel Xeon), summing to 3.4 min.", "r²SCAN single point, 10 runs (36 atoms, spin-polarised): from 12 s (18 k-points) to 35 s (24 k-points) on 16 vCPUs (Intel Xeon), summing to 3.7 min.", "UppASD, classical Heisenberg Monte Carlo temperature scan with the model's ground state (2 spins and 14 couplings per cell, supercells of some thousands of spins): 63 s on 16 vCPUs (Intel Xeon).", "Together these used 89 vCPU-minutes."]}}